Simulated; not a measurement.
{"formula": "MgNi14Cu", "space_group": "Amm2", "property": "electric field gradients and quadrupole couplings", "method": {"name": "r²SCAN", "program": "our DFT code", "known_error": "In our tests on 74 crystals, none a known magnet or with a U, 83 quadrupole couplings lay typically 10% from the measured ones, but small ones can be far off, and in four salts with nearly degenerate d orbitals Fe's Mössbauer splittings were mostly 1.6 to 3 times too large."}, "notes": ["The gradients are for atoms at rest. Vzz is the tensor's principal value of largest size. A coupling is the size of eQVzz/h, for the isotope's tabulated quadrupole moment Q (Stone, IAEA, INDC(NDS)-0833, 2021). A site's number counts its element's sites in the structure's order.", "The gradients are those of the magnetic state, whose order, uneven filling of the orbitals or slight distortion can give a site a gradient or an asymmetry that the structure's symmetry forbids. Where it makes a site's atoms differ, the largest is given. An NQR line leaves out the hyperfine field of that order, which would split it.", "The remaining notes are on the crystal's structure and ground state.", "r²SCAN can give a metal moments that are too large, or that the real one lacks, and can choose the wrong order."], "caution": "Some of these results are doubtful; see the notes after them.", "structure": {"cell": {"a": 8.152, "b": 4.957, "c": 8.608}, "sites": [["Mg", "2a", 0, 0, 0], ["Ni", "2b", 0.5, 0, 0.1681], ["Ni", "2b", 0.5, 0, 0.6674], ["Ni", "4c", 0.248, 0, 0.3326], ["Ni", "4c", 0.2542, 0, 0.8311], ["Ni", "4d", 0, 0.2502, 0.7494], ["Ni", "4e", 0.5, 0.2489, 0.4161], ["Ni", "8f", 0.2565, 0.2481, 0.5843], ["Cu", "2a", 0, 0, 0.5015]], "relaxed_in": "r²SCAN", "starting_structure": "a calculated one from the Alexandria database"}, "values": {"sites": {"Mg": {"Vzz_1e21_V_per_m2": 0.36, "asymmetry": 0.21, "isotope": "25Mg", "quadrupole_coupling_size_MHz": 1.72, "highest_NQR_line_MHz": 0.511}, "Ni1": {"Vzz_1e21_V_per_m2": -0.67, "asymmetry": 0.79, "isotope": "61Ni", "quadrupole_coupling_size_MHz": 2.63, "highest_NQR_line_MHz": 1.44}, "Ni2": {"Vzz_1e21_V_per_m2": 1.61, "asymmetry": 0.45, "isotope": "61Ni", "quadrupole_coupling_size_MHz": 6.32, "highest_NQR_line_MHz": 3.27}, "Ni3": {"Vzz_1e21_V_per_m2": -0.95, "asymmetry": 0.53, "isotope": "61Ni", "quadrupole_coupling_size_MHz": 3.72, "highest_NQR_line_MHz": 1.94}, "Ni4": {"Vzz_1e21_V_per_m2": 0.61, "asymmetry": 0.29, "isotope": "61Ni", "quadrupole_coupling_size_MHz": 2.4, "highest_NQR_line_MHz": 1.22}, "Ni5": {"Vzz_1e21_V_per_m2": -2.12, "asymmetry": 0.01, "isotope": "61Ni", "quadrupole_coupling_size_MHz": 8.31, "highest_NQR_line_MHz": 4.16}, "Ni6": {"Vzz_1e21_V_per_m2": -0.96, "asymmetry": 0.27, "isotope": "61Ni", "quadrupole_coupling_size_MHz": 3.78, "highest_NQR_line_MHz": 1.91}, "Ni7": {"Vzz_1e21_V_per_m2": 1.67, "asymmetry": 0.93, "isotope": "61Ni", "quadrupole_coupling_size_MHz": 6.55, "highest_NQR_line_MHz": 3.71}, "Cu": {"Vzz_1e21_V_per_m2": 3.77, "asymmetry": 0.21, "Vzz_axis": "along b (towards a neighbouring Mg)", "isotope": "63Cu", "quadrupole_coupling_size_MHz": 20.0, "highest_NQR_line_MHz": 10.1}}}, "ground_state": {"method": "r²SCAN", "program": "our DFT code", "energy_above_hull_meV_per_atom": 59, "magnetic_order": "ferromagnetic"}, "notes_on_the_results": {"notes": ["By Löwdin's projections, Cu's d orbitals hold 9.78 electrons, and dxy + dx²−y² − (dxz + dyz)/2 − dz² is −0.02, with z along the axis of Vzz. These counts move charge from anions to cations, so they compare only between sites with like neighbours, and to about 0.03 electron. A positive imbalance makes Vzz more positive, but uneven p orbitals, which aren't counted, often outweigh it.", "The gradient at Ni1, Ni2, Ni3, Ni4, Ni5, Ni6 and Ni7 is less sure than the known error says. In our repeats of gradients over 0.3 × 10²¹ V/m² that passed our other checks, our DFT code's and VASP's sizes differed by over a quarter at 17 of 48 sites of Ni and 12 of 44 of Ir, against 4% of all others.", "At Mg, Ni1, Ni2, Ni3, Ni4, Ni5, Ni6 and Ni7, a coarser mesh of k-points may change the gradient by up to a quarter, or by 0.04 × 10²¹ V/m² where it is small.", "Where the asymmetry is near 1, Vzz's sign and axis say little."]}, "run_times": {"this_property": ["Our DFT code, r²SCAN single point with electric field gradients, 2 runs (16 atoms, spin-polarised): 5.1 min (480 k-points) and 12 min (1,080 k-points) on 16 vCPUs (Intel Xeon).", "Our DFT code, r²SCAN single point (16 atoms, 1,296 k-points, spin-polarised): 14 min on 16 vCPUs (Intel Xeon).", "Together these used 8.3 vCPU-hours."]}}